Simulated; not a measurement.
{"formula": "HgCd3S4", "space_group": "P-43m", "property": "point defect", "of": {"defect": "In on Cd's site"}, "method": {"name": "HSE06 supercell at one k-point, with the atoms held where r²SCAN+rVV10 left them after a search in PBEsol, and corrected for its size", "program": "VASP 6.6.1, with our DFT code for the band gap and the permittivities, and pydefect 0.10.1 for the correction", "known_error": "Twenty donors' levels were 0.13 eV from measured ones on average, but the eight deeper than 0.1 eV were 0.3 off and the worst 1.2."}, "notes": ["Charges from +1 to −1 were calculated, in a supercell of 48 atoms whose images lie 10.2 Å apart. There, at one mean-value k-point, away from Γ, VASP relaxed nine defect structures with PBEsol, and then, with r²SCAN+rVV10, the best at each charge that the defect held. A relaxation stops, often at its first step in the second functional, once it is predicted to gain under 4 meV more in the first or 8 meV in the second, and that gain is counted. One that runs out of steps may have up to 50 meV left. The size correction (after Kumagai and Oba) uses a static permittivity of 11.4.", "Only the nearest neighbours are listed, so longer bonds may be left out.", "A shallow level's depth isn't the hybrid's own, since the model takes its mass and permittivity from the study in r²SCAN.", "The remaining notes are on the crystal's structure and ground state.", "Without spin–orbit coupling, a narrow gap in r²SCAN+rVV10 of a compound of Sb, Te, Hg or Tl can be too wide as well as too narrow."], "structure": {"cell": {"a": 5.861}, "sites": [["Hg", "1a", 0, 0, 0], ["Cd", "3c", 0, 0.5, 0.5], ["S", "4e", 0.2518, 0.2518, 0.2518]], "relaxed_in": "r²SCAN+rVV10", "starting_structure": "a calculated one from the Alexandria database"}, "values": {"host_band_gap_eV": 1.66, "stable_charges": [1, 0], "transition_levels": [{"charges": "+1/0", "above_valence_band_eV": 1.65, "below_conduction_band_eV": 0.01, "kind": "shallow donor"}]}, "ground_state": {"method": "r²SCAN+rVV10", "program": "our DFT code", "energy_above_hull_meV_per_atom": 15, "magnetic_order": "none"}, "notes_on_the_results": {"notes": ["VASP then ran HSE06 on two of the defect's structures and on the perfect cell, with the atoms held. Those are the states that were stable in r²SCAN or might become so, and the hybrid hasn't tested any other charge. The valence-band top is the perfect cell's highest level, moved by r²SCAN's step from its k-point to the true top, and the gap of 1.7 eV is HSE06's by our DFT code. These values leave out spin–orbit coupling, which hardly changes the ground state's gap.", "As the Fermi level rises through the gap, the defect's charge goes from +1 to 0. (+1/0) is shallow: no deeper state of its electron was found, and a hydrogen-like model with a calculated band mass of 0.13 free-electron masses binds it by roughly 0.014 eV. No negative state was found to be stable in the gap.", "Counting from the valence-band top, the study from r²SCAN+rVV10's energies, in the same gap, has (+1/0) shallow, about 0.014 eV from the conduction-band bottom by a hydrogen-like model.", "At a charge of +1, it has 4 S at 2.46 Å, where Cd had 4 S at 2.53 Å."]}, "run_times": {"this_property": ["Our DFT code, r²SCAN single point, 2 runs (8 atoms): 5 s (54 k-points) and 10 s (256 k-points) on 4 vCPUs (AMD EPYC).", "Our DFT code, r²SCAN single point with band energies, 3 runs (8 atoms): from 6 s (5×5×5 k-mesh, bands at 4 k-points) to 8 s (54 k-points, bands at 19 k-points) on 4 vCPUs (AMD EPYC), summing to 21 s.", "Our DFT code, HSE06 single point (8 atoms, 5×5×5 k-mesh): 24 s on 16 vCPUs (AMD EPYC).", "Our DFT code, r²SCAN DFPT Γ-point phonons, permittivity and Born charges with their ground state (8 atoms, 108 k-points, 500-point k-mesh for the density and further k-points of its own for the field's response): 48 s on 16 vCPUs (AMD EPYC).", "pydefect, finite-size charge corrections, 13 runs: 2 to 3 s each on 4 vCPUs, summing to 28 s.", "Its runs, timed or not, include those on the perfect crystal, and the semilocal search for the defect's structures."]}}